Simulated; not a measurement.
{"material": "amorphous Si₂Tb₂O₇ on monolayer WSe₂", "family": "amorphous insulators on monolayer channels", "design": {"channel": "WSe2", "host": "Si", "guest": "Tb", "share": 0.5, "nitrogen": 0}, "what": "band alignment of amorphous Si₂Tb₂O₇ and monolayer WSe₂, as the mean of 16 stacks", "method": "A stack is periodic, with one perfect trigonal prismatic sheet of 12 formula units between the two faces of a film of the insulator. The film was melted and quenched alone by the learned potential PET-MAD, with every mass set to 25 u, and four hydrogens on each face, which extra anions balance (two H₂O in an oxide). Restraints kept it within 21 Å, the anions apart, and each hydrogen on an anion near its face. That potential, with D3's dispersion, laid the sheet on the film and set the stack's height. Then r²SCAN+rVV10 relaxed its atoms for up to about eight steps at Γ, and r²SCAN at one other k-point lined up the sheet and the film's middle by the potentials at their atoms. The insulator's edges are medians over 6 cells of the glass alone, which PET-MAD quenched and r²SCAN relaxed. They are from PBE0 with 1/ε∞ of exact exchange, in one snapshot of PET-MAD's zero-point and 300 K vibrations. The sheet is cut from the 2H crystal, as r²SCAN+rVV10 relaxes that. Its edges are the free sheet's in HSE06, each moved as spin–orbit coupling moves r²SCAN's. The code is our DFT code, but for the crystal, the spin–orbit shifts and the glass's ε∞, which are VASP's. The optical permittivity is from r²SCAN in VASP.", "check_against_measurements": {"summary": "This method failed its check, against 20 barriers for holes by photoemission on MoS₂ and WS₂ of one or more layers. A change of insulator was 1.31 eV off (root mean square), where 0.5 was allowed and predicting no change gives 1.28. The values were 1.0 eV off, and the worst, one each of TiO₂ and ZnO, 2.5 eV. Three changes of channel on silica were 0.95 eV off, against 0.57. Six conduction edges by internal photoemission were from 0.4 eV too low to 1.4 eV too high. These figures are from before hydrogen was tethered to the anions in the melt. The channel's gap, which the barrier for electrons subtracts, is unchecked, as are the density, the permittivity and the bonds.", "properties": {}}, "known_limit": "Where our DFT code holds a lanthanide's 4f shell in the core, it uses pslibrary's PAW files with an added f projector. That projector was set by agreement with VASP, so a repeat in VASP isn't wholly independent.", "caveats": ["The barriers rest on the dipoles of the film's faces, which the potential and the assumed amount of hydrogen set, and the standard errors leave that out. The potential feels no long-range field, and nothing keeps a film unpolarised. So a stack's barriers are for the film's middle, between faces whose own can differ by 2 eV. An insulator that is grown on a sheet may meet it quite differently, and its screening of the sheet's gap isn't included.", "A stack has a gap if r²SCAN gives it over 0.3 eV at its one k-point. The others are averaged in, and the mean is unsound if they are the majority.", "The learned potential treated Tb as Y. DFT has Tb with its 4f shell in the core, so the edges leave out any 4f levels.", "By our own rule, a cell is partly crystallised if its cations' strongest Bragg peak is over half a perfect crystal's. Glassy ones have 0.15 to 0.4 of it, and some lie between.", "The hybrid's gaps of these glasses can miss those of real films by about 2 eV either way. Silica's is 9.9 eV against a measured 8.9 (Afanas'ev and Stesmans, 2000).", "The quick quench leaves defects in some films, such as molecules of water, or silicon with under four anions."], "against_photoemission": "This very pair wasn't compared. In the check's SiO₂ on multilayer WSe₂, the insulator's conduction edge over the channel's valence edge is 0.41 eV below one group's measured value. This design may miss by another amount.", "percent_of_stacks_with_a_gap": 100.0, "channel_gap_ev": 1.763, "values": {"electron_barrier_ev": 2.011, "hole_barrier_ev": 3.469, "insulator_gap_ev": 7.243, "density_g_cm3": 5.251, "optical_permittivity": 2.98}, "standard_errors_of_sampling": {"electron_barrier_ev": 0.158, "hole_barrier_ev": 0.137, "insulator_gap_ev": 0.114, "density_g_cm3": 0.046, "optical_permittivity": 0.019}, "standard_deviation_between_stacks_ev": 0.514, "with_the_glass_edges_from": {"r2scan": {"electron_barrier_ev": 1.105, "hole_barrier_ev": 1.914}, "hse06": {"electron_barrier_ev": 1.423, "hole_barrier_ev": 2.651}, "dielectric_dependent_pbe0_at_rest": {"electron_barrier_ev": 2.047, "hole_barrier_ev": 3.616}}, "partly_crystallised_but_counted_with_the_rest": {"stacks": "0 of 16", "cells_of_the_glass": "0 of 6"}, "estimate_for_four_sheets": {"how": "No such stack was calculated. Four free sheets' edges are placed by the potentials at their outermost sheet's atoms, in the monolayer's line-up. They are from a 6×6 k-mesh, which can widen the gap by about 0.1 eV.", "electron_barrier_ev": 2.127, "hole_barrier_ev": 3.526, "channel_gap_ev": 1.59}, "definitions": "The barrier for holes is the channel's valence edge less the insulator's, and that for electrons is the insulator's conduction edge less the channel's. By our own rule, the glass's valence edge passes over one filled level for every 20 anions, which in oxides usually puts it 0.2 to 0.7 eV under the highest, and with nitrogen can put it further. Its conduction edge passes over up to as many empty levels that are spread over fewer than ten atoms.", "run_times": ["r²SCAN and HSE06 on the channel in our DFT code, 2 runs (3 to 12 atoms): 24 to 45 s each on 16 vCPUs (AMD EPYC, Intel Xeon).", "melt, quench and vibrations of the glass with PET-MAD, 6 runs (110 atoms): 1,655 to 3,302 s each on 4 vCPUs (AMD EPYC).", "r²SCAN relaxation of the glass in our DFT code, 6 runs (110 atoms): 213 to 869 s each on 16 vCPUs (AMD EPYC, Intel Xeon).", "levels of the glass in our DFT code, once with HSE06 and twice with dielectric-dependent PBE0, 6 runs (110 atoms): 219 to 631 s each on 16 vCPUs (AMD EPYC, Intel Xeon).", "melt and quench of the film with PET-MAD, 16 runs (133 atoms): 853 to 1,870 s each on 4 vCPUs (AMD EPYC, Intel Xeon).", "relaxation of the sheet on the film with PET-MAD and D3, 16 runs (169 atoms): 360 to 782 s each on 4 vCPUs (AMD EPYC).", "r²SCAN+rVV10 relaxation of the stack in our DFT code, 16 runs (169 atoms): 88 to 264 s each on 16 vCPUs (AMD EPYC, Intel Xeon)."]}